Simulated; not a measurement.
{"formula": "Na5NpO4", "space_group": "C2/m", "property": "refractive index and optical absorption", "method": {"name": "r²SCAN by independent particles, moved to HSE06's gap, without excitons, local fields, phonons or spin–orbit coupling", "program": "dft", "known_error": "In our test on PbTe, whose gap spin–orbit coupling nearly closes, this method falsely made it a solar cell of 28% efficiency."}, "notes": ["In a magnet one shift for all transitions is crude, and those within an ion's own shell, which colour many such crystals, are missing. Its magnetic order, with its orbitals, has less symmetry than the given structure, and so adds to any difference between polarisations. Domains, or warmth, would average that part out. With Np, spin–orbit coupling could lower the edge by anything from almost nothing to about 1.2 eV, and no value from this spectrum is corrected for that. If p, d or f levels of Np form a band edge, spin–orbit coupling mixes them, which can brighten a weak or forbidden transition, though not one that parity forbids, and can shrink the spread between polarisations. r²SCAN misplaces the f levels of Np, so the transitions from or to them are unreliable.", "Spin–orbit coupling, which is left out, splits a partly filled f shell, and may change the gap and this spectrum markedly.", "The onsets share the error of HSE06's gap. We have no test on such magnets, and in our tests on four magnetic dioxides of actinides HSE06 missed the measured gap by 0.3 eV on average.", "The remaining notes are on the crystal's structure and ground state.", "A partly filled 5f shell has several states in r²SCAN, and a calculation can end in one that is up to 0.1 eV per atom above the lowest, with another gap and another ranking of the magnetic orders.", "The ground state's moments on neptunium are the spins alone, without the orbital moments that spin–orbit coupling brings. The real moments on neptunium, and their order, may be quite different, or they may vanish.", "r²SCAN puts the filled 5f levels of neptunium too high and the empty ones too low, so the real gap may be much wider than r²SCAN's, as it was by 1.5 to 2 eV in our tests of three dioxides.", "The ground state's two gaps alone don't show whether spin–orbit coupling has inverted the bands.", "With spin–orbit coupling a gap in r²SCAN is usually too narrow, unless the bands are inverted, so it needn't be nearer the real one than the gap without.", "r²SCAN can choose the wrong magnetic order, or give one to a crystal that really has none."], "caution": "Some of these results are doubtful; see the notes after them.", "structure": {"cell": {"a": 14.389, "b": 3.493, "c": 6.831, "beta": 99.77}, "sites": [["Na", "2a", 0, 0, 0], ["Na", "4i", 0.3218, 0, 0.6355], ["Na", "4i", 0.3396, 0, 0.2041], ["Np", "2c", 0, 0, 0.5], ["O", "4i", 0.1529, 0, 0.5728], ["O", "4i", 0.4944, 0, 0.7264]], "relaxed_in": "r²SCAN", "starting_structure": "a calculated one from the Alexandria database"}, "values": {"refractive_index_at_long_wavelengths": 2.49, "electronic_permittivity": 6.18, "refractive_index_at_589_nm": 1.62, "refractive_index_at_589_nm_by_polarisation": {"at 33° from a": 1.67, "at 29° from b": 1.37, "at 26° from c": 2.08}, "birefringence_at_long_wavelengths": 0.89, "birefringence_at_589_nm": 0.712, "abbe_number": null, "onset_of_direct_absorption_at_1_per_μm_eV": 0.67, "onset_above_band_gap_eV": 0.1, "onset_of_direct_absorption_at_10_per_μm_eV": 1.14, "direct_absorption_at_589_nm_per_μm": 21, "efficiency_of_an_ideal_solar_cell_0.5_μm_thick_by_direct_absorption_percent": 16.6}, "ground_state": {"method": "r²SCAN", "program": "dft", "energy_above_hull_meV_per_atom": 50, "magnetic_order": "antiferromagnetic"}, "notes_on_the_results": {"notes": ["Spin–orbit coupling takes much of r²SCAN's gap, so this spectrum, which lacks it, may be far from the real one.", "Every transition is moved up by 0.22 eV, which makes the least direct gap 0.66 eV, as in HSE06. The band gap in HSE06 is 0.56 eV, and without phonons nothing is absorbed between the two.", "The transition across r²SCAN's least direct gap is weak: its Kane energy 2|p|²/m is 0.19 eV, as a mean over polarisations. No transition at that point up to 3.0 eV higher has a mean Kane energy of 1 eV.", "Some polarisation reaches 1 per μm at 0.66 eV, and at 0.79 eV all of them do, a spread of 0.13 eV. The first polarisation lies at 23° from b and the last at 15° from a, 84° apart.", "Up to 8 eV, the mean ε₂, smoothed by 0.1 eV, has 6 peaks, of which the lowest in energy and the most prominent are 6.9 at 1.2 eV, 4.2 at 1.9 eV, 2.4 at 5.0 eV and 3.3 at 6.4 eV.", "Light of 589 nm lies above the direct gap, so the index there is the real part of a complex one, which we haven't tested and which can change fast with the wavelength. The mean index doesn't rise from 656 nm to 486, where it is 2.00 and 1.35, so it has no Abbe number.", "Sunlight (AM1.5G) offers 64.1 mA/cm² above the band gap of 0.56 eV, of which a film 500 nm thick on a mirror, with no reflection at its front, absorbs 60.5 by direct transitions. With only the radiative loss of a perfect absorber with that gap, a film's efficiency would be 16.6%.", "Where absorption is strong near so narrow a direct gap, a small error in that gap changes the index greatly, even at long wavelengths. So the index, the permittivity and any birefringence may be far off.", "The remaining notes are on the crystal's structure and ground state.", "In its magnetic order, a distortion strains the crystal by up to 0.2%, which is averaged out in the structure that is given."]}, "run_times": {"this_property": ["HSE06 single point with band energies, 2 runs (20 atoms, 3×3×3 k-mesh, bands at 8 k-points, spin-polarised): 19 to 24 min each on 16 vCPUs (Intel Xeon).", "PBEsol+U single point, 2 runs (20 atoms, 8 k-points, spin-polarised): 27 s to 2.7 min each on 4 vCPUs (Intel Xeon).", "PBEsol+U search for the lowest filling of the orbitals (20 atoms, 8 k-points, spin-polarised, light settings): 3.0 min on 4 vCPUs (Intel Xeon).", "r²SCAN single point with independent-particle optics, 2 runs (20 atoms, 160 k-points, spin-polarised): 6.8 min (1 k-point for the optics, 48 empty bands) and 44 min (93 empty bands, k·p interpolation between the k-points) on 16 vCPUs (Intel Xeon).", "Together these used 26 vCPU-hours."]}}